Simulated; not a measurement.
{"material": "amorphous SiO₂/largely crystalline HfO₂ with an oxide layer of 75% Ge and 25% Po", "family": "dipole layers between amorphous silica and largely crystalline hafnia", "design": {"dopant": "Po", "codopant": "Ge", "share": 75}, "added_cations_1e14_per_cm2": {"Ge": 5.44, "Po": 1.81}, "method": "Learned potentials made this structure. NEP89 quenched the two films, and PET-MAD relaxed them, and then, with every mass set to 25 u, melted the middle of the stack at 5000 K, held it at 3200 K for 4.5 ps, cooled it to 1400 K in 9 ps and then to 100 K, and relaxed it. r²SCAN at 500 eV (PAW, Γ point, dipole correction) then relaxed it for up to 12 steps, towards 0.12 eV/Å. Atoms tagged 0 stayed where the potentials put them, and those tagged 2 moved as one body. The undoped stacks' and crystalline oxides' values were calculated beforehand in the DFT code, with the same PAW files. A threshold shift is the vacuum step of a blank, which is the same stack with a layer of HfO₂, less this stack's.", "check_against_measurements": "This method missed its check: for six elements, differences between mean shifts were 0.32 V off, where 0.25 was allowed and predicting no change gives 0.44. That supports a large change's direction, and not its size. The other quantities are unchecked. No measured shift was compared for Ge. No measured shift was compared for Po.", "limits": "There is no silicon channel, gate metal or fixed charge, and the layer was put at the interface by hand. The potentials have no explicit long-range electrostatics. PET-MAD's energies favour large dipoles more than r²SCAN's do, so it probably exaggerates differences between layers. The slab's free faces can set its gap. The melt's height is fixed by an assumed volume for each oxide, which the added thickness mostly repeats.", "note": "This is one small glass. Its step scatters from glass to glass by 0.6 to 1.2 V, depending on the layer, so only the mean of many is a prediction. A state's shares are as the DFT code divides it among the atoms, and another division would give other shares.", "zero_of_the_shifts": "The blank only adds HfO₂ to HfO₂, which should shift nothing, yet its vacuum step lies 0.26 ± 0.05 V from that of the stack with no layer, for an unknown cause. So the zero of these shifts is unsure by about that much, and those from the blank were mostly more negative than the measured ones.", "threshold_shift_of_all_cells_V": {"mean": -0.609, "standard_error": 0.074, "cells": 126, "mean_from_the_stack_with_no_layer": -0.348}, "r2SCAN": {"vacuum_step_hafnia_less_silica_eV": 0.017, "slab_gap_eV": 1.964, "highest_filled_state_shares": {"O": 0.93, "Si": 0.0, "Hf": 0.07, "Ge": 0.0, "Po": 0.0}, "lowest_empty_state_shares": {"O": 0.48, "Si": 0.01, "Hf": 0.01, "Ge": 0.01, "Po": 0.49}, "threshold_shift_V": -1.64, "largest_force_left_eV_per_angstrom": 0.117, "dopants": {"Ge": {"effective_coordination_number": 4.23, "oxygen_bond_angstrom": 1.79, "share_of_its_oxygens_on_Si": 0.17, "share_of_its_oxygens_on_Hf": 0.71}, "Po": {"effective_coordination_number": 3.52, "oxygen_bond_angstrom": 2.073, "share_of_its_oxygens_on_Si": 0.14, "share_of_its_oxygens_on_Hf": 0.57}}, "Si_O_Si_bridges": 43, "oxygens_on_one_Si": 10, "O_O_bonds": 0}, "structure_from_the_learned_potentials": {"cell_angstrom": [10.5, 10.5, 29.0], "elements": "O Si O Si O O O Si Si Si Si O O O O O O O Si O O O O O O O O Si Si O O O Si Si Si Si O O O O O Si O Si Si O O Si O O O Si Si Si O O Si O O O O O O O O O O Si Si O O Si O O O O Hf O Hf O Hf O O O O O O O Hf O O O O Hf O Hf Hf Hf Hf Hf O O O O O O O O Hf Hf O O O O O O O O Hf Hf O O Hf O Hf O O Hf O Hf O Hf O O Hf O Hf O Hf Hf O Hf O O O O O O Ge O O O Po Ge Ge O O O O Po Ge Ge O O O O Ge O", "tags": "111000110111011110001100110111010010110011110001111000000001000001000001122112111111121221121221221122221211112111222112122222222112112122121122111111111111111111111111", "positions_angstrom": [[4.789, 4.954, 14.016], [1.471, 0.695, 11.925], [6.41, 2.243, 9.972], [8.991, 2.382, 6.272], [5.299, 9.043, 7.172], [9.316, 6.219, 5.186], [9.543, 7.041, 12.015], [8.87, 1.029, 11.555], [4.609, 7.704, 7.754], [1.988, 4.147, 11.436], [6.134, 2.047, 11.593], [1.81, 9.45, 9.161], [9.418, 9.768, 7.534], [2.49, 0.614, 13.236], [6.956, 5.585, 9.58], [3.234, 5.03, 11.945], [4.334, 5.176, 9.426], [3.86, 3.095, 8.06], [1.38, 1.75, 6.631], [6.755, 5.609, 5.179], [1.993, 2.852, 12.423], [4.99, 7.6, 9.366], [10.026, 8.776, 5.185], [5.055, 3.831, 5.92], [8.434, 4.691, 16.926], [8.738, 1.12, 9.923], [8.08, 2.36, 7.626], [5.486, 6.139, 9.956], [10.492, 6.182, 11.0], [1.268, 7.131, 10.55], [10.437, 7.407, 7.384], [7.688, 1.97, 12.187], [5.292, 5.45, 5.852], [2.692, 6.386, 6.203], [2.426, 0.463, 9.132], [8.342, 5.941, 8.812], [5.514, 6.108, 11.613], [9.631, 5.639, 9.729], [0.071, 2.704, 6.545], [8.96, 0.892, 5.568], [2.091, 4.041, 9.797], [0.239, 0.922, 16.596], [0.592, 4.904, 11.75], [1.034, 8.73, 10.384], [9.948, 10.167, 6.036], [8.339, 5.241, 7.371], [8.464, 3.611, 5.353], [7.494, 1.549, 8.944], [10.419, 1.275, 11.997], [1.231, 9.566, 11.726], [5.297, 0.686, 12.067], [4.161, 2.634, 6.538], [5.199, 0.071, 7.686], [8.218, 5.172, 5.752], [0.951, 0.298, 6.033], [2.693, 2.35, 5.866], [10.4, 7.28, 5.753], [2.547, 5.174, 7.296], [3.906, 0.121, 8.665], [10.0, 8.796, 9.875], [8.208, 7.57, 8.653], [5.4, 6.366, 7.219], [3.919, 6.022, 5.169], [6.625, 0.3, 8.394], [1.715, 1.569, 8.195], [2.315, 1.096, 10.602], [4.995, 1.237, 6.56], [9.597, 8.398, 8.384], [3.162, 4.442, 8.624], [3.12, 7.67, 7.097], [1.366, 6.71, 5.352], [4.761, 4.861, 12.427], [3.186, 4.961, 17.82], [1.838, 9.844, 23.827], [1.84, 6.346, 23.831], [0.004, 6.79, 19.754], [4.213, 4.744, 19.703], [1.837, 2.844, 23.827], [2.572, 2.551, 14.381], [4.459, 1.54, 14.457], [4.099, 0.955, 19.65], [2.936, 9.918, 19.897], [4.808, 8.406, 17.939], [5.369, 6.372, 20.046], [9.897, 3.51, 15.088], [4.244, 4.597, 21.817], [7.985, 8.085, 19.322], [9.493, 4.602, 21.816], [2.989, 8.095, 23.402], [5.546, 9.83, 20.052], [10.444, 9.766, 20.148], [9.497, 8.094, 21.818], [0.708, 8.208, 14.193], [2.986, 1.095, 23.4], [6.764, 1.097, 22.014], [3.75, 8.142, 19.628], [0.403, 9.844, 22.298], [5.654, 6.346, 22.302], [6.833, 9.613, 18.373], [5.211, 8.292, 16.01], [9.49, 1.101, 21.815], [1.518, 4.597, 22.013], [9.53, 9.848, 23.766], [9.528, 2.849, 23.767], [3.47, 7.134, 15.609], [9.531, 6.346, 23.773], [0.664, 1.441, 18.097], [5.671, 6.12, 16.381], [5.223, 1.547, 16.414], [1.42, 6.164, 18.39], [6.768, 4.598, 22.011], [0.747, 4.315, 17.367], [0.854, 6.592, 16.415], [5.955, 10.198, 16.386], [4.24, 1.096, 21.817], [7.091, 6.346, 23.83], [4.281, 9.847, 23.775], [9.21, 1.415, 16.367], [3.925, 5.219, 15.799], [8.235, 1.097, 23.399], [5.97, 1.319, 18.387], [4.281, 6.344, 23.77], [8.24, 8.095, 23.401], [1.523, 8.096, 22.011], [2.986, 4.594, 23.401], [7.087, 2.848, 23.828], [6.771, 8.095, 22.013], [5.65, 2.847, 22.301], [7.089, 9.845, 23.828], [9.749, 1.324, 19.684], [3.71, 3.142, 16.105], [5.651, 9.845, 22.302], [0.372, 2.78, 20.284], [0.551, 9.879, 16.397], [0.401, 2.847, 22.298], [5.555, 9.113, 13.7], [8.238, 4.597, 23.401], [1.515, 1.096, 22.01], [2.239, 2.846, 17.716], [0.403, 6.347, 22.301], [5.448, 2.864, 20.282], [1.795, 8.398, 15.887], [4.246, 8.102, 21.82], [4.277, 2.846, 23.77], [3.562, 9.548, 15.079], [1.975, 4.53, 14.877], [6.851, 2.637, 15.981], [8.374, 0.166, 18.678], [8.539, 3.066, 16.087], [7.158, 8.032, 16.887], [3.556, 1.161, 17.649], [8.116, 8.057, 13.993], [7.144, 6.074, 17.832], [9.553, 8.258, 19.984], [6.694, 2.811, 19.035], [5.872, 4.215, 18.288], [2.783, 6.272, 19.946], [1.396, 1.793, 15.752], [3.071, 2.882, 19.508], [7.091, 8.626, 12.365], [9.781, 7.352, 13.772], [0.343, 4.97, 15.631], [2.212, 7.948, 18.008], [5.377, 3.41, 12.026], [9.688, 5.846, 14.557], [8.514, 10.03, 12.11], [4.261, 10.489, 13.629], [8.343, 2.82, 19.344]]}, "structure_after_r2SCAN": {"cell_angstrom": [10.5, 10.5, 29.0], "elements": "O Si O Si O O O Si Si Si Si O O O O O O O Si O O O O O O O O Si Si O O O Si Si Si Si O O O O O Si O Si Si O O Si O O O Si Si Si O O Si O O O O O O O O O O Si Si O O Si O O O O Hf O Hf O Hf O O O O O O O Hf O O O O Hf O Hf Hf Hf Hf Hf O O O O O O O O Hf Hf O O O O O O O O Hf Hf O O Hf O Hf O O Hf O Hf O Hf O O Hf O Hf O Hf Hf O Hf O O O O O O Ge O O O Po Ge Ge O O O O Po Ge Ge O O O O Ge O", "tags": "111000110111011110001100110111010010110011110001111000000001000001000001122112111111121221121221221122221211112111222112122222222112112122121122111111111111111111111111", "positions_angstrom": [[4.879, 5.021, 13.975], [1.529, 0.834, 11.927], [6.432, 2.291, 9.923], [8.991, 2.382, 6.272], [5.299, 9.043, 7.172], [9.316, 6.219, 5.186], [9.57, 7.14, 12.02], [8.913, 1.122, 11.537], [4.609, 7.704, 7.754], [1.995, 4.211, 11.426], [6.181, 2.14, 11.55], [1.795, 9.493, 9.163], [9.418, 9.768, 7.534], [2.586, 0.725, 13.203], [6.954, 5.577, 9.562], [3.263, 5.064, 11.934], [4.341, 5.185, 9.403], [3.86, 3.095, 8.06], [1.38, 1.75, 6.631], [6.755, 5.609, 5.179], [1.996, 2.903, 12.382], [4.992, 7.612, 9.355], [10.026, 8.776, 5.185], [5.055, 3.831, 5.92], [8.622, 4.927, 16.838], [8.751, 1.136, 9.903], [8.08, 2.36, 7.626], [5.49, 6.151, 9.937], [10.499, 6.258, 11.012], [1.274, 7.21, 10.568], [10.437, 7.407, 7.384], [7.736, 2.091, 12.131], [5.292, 5.45, 5.852], [2.692, 6.386, 6.203], [2.439, 0.487, 9.141], [8.342, 5.941, 8.812], [5.526, 6.176, 11.579], [9.635, 5.686, 9.745], [0.071, 2.704, 6.545], [8.96, 0.892, 5.568], [2.08, 4.084, 9.788], [0.388, 1.129, 16.499], [0.617, 4.985, 11.752], [1.02, 8.81, 10.407], [9.948, 10.167, 6.036], [8.339, 5.241, 7.371], [8.464, 3.611, 5.353], [7.502, 1.552, 8.935], [10.457, 1.39, 11.959], [1.225, 9.699, 11.707], [5.349, 0.792, 12.022], [4.161, 2.634, 6.538], [5.199, 0.071, 7.686], [8.218, 5.172, 5.752], [0.951, 0.298, 6.033], [2.693, 2.35, 5.866], [10.4, 7.28, 5.753], [2.547, 5.174, 7.296], [3.906, 0.121, 8.665], [9.99, 8.821, 9.87], [8.208, 7.57, 8.653], [5.4, 6.366, 7.219], [3.919, 6.022, 5.169], [6.625, 0.3, 8.394], [1.715, 1.569, 8.195], [2.383, 1.162, 10.585], [4.995, 1.237, 6.56], [9.597, 8.398, 8.384], [3.162, 4.442, 8.624], [3.12, 7.67, 7.097], [1.366, 6.71, 5.352], [4.803, 4.93, 12.398], [3.397, 5.252, 17.761], [2.133, 10.196, 23.713], [2.134, 6.698, 23.717], [0.265, 7.118, 19.681], [4.472, 5.053, 19.603], [2.132, 3.195, 23.713], [2.698, 2.787, 14.353], [4.573, 1.74, 14.386], [4.387, 1.248, 19.576], [3.212, 10.225, 19.83], [5.022, 8.688, 17.868], [5.65, 6.689, 19.876], [10.115, 3.709, 15.008], [4.538, 4.948, 21.704], [8.27, 8.388, 19.171], [9.788, 4.953, 21.702], [3.284, 8.446, 23.289], [5.839, 10.17, 19.939], [10.706, 10.107, 20.032], [9.792, 8.446, 21.704], [0.819, 8.398, 14.12], [3.281, 1.446, 23.286], [7.059, 1.448, 21.9], [3.982, 8.439, 19.554], [0.698, 10.196, 22.184], [5.949, 6.697, 22.188], [7.095, 9.921, 18.249], [5.382, 8.548, 15.95], [9.785, 1.452, 21.701], [1.813, 4.948, 21.899], [9.825, 10.2, 23.652], [9.823, 3.2, 23.653], [3.634, 7.354, 15.521], [9.826, 6.698, 23.659], [0.849, 1.647, 17.986], [5.87, 6.398, 16.252], [5.392, 1.83, 16.319], [1.647, 6.436, 18.327], [7.063, 4.949, 21.898], [0.968, 4.554, 17.308], [1.008, 6.827, 16.366], [6.118, 10.478, 16.281], [4.535, 1.447, 21.703], [7.386, 6.697, 23.716], [4.576, 10.198, 23.661], [9.37, 1.651, 16.273], [4.106, 5.458, 15.777], [8.53, 1.448, 23.285], [6.207, 1.64, 18.257], [4.576, 6.695, 23.657], [8.535, 8.447, 23.288], [1.818, 8.447, 21.897], [3.281, 4.945, 23.287], [7.382, 3.2, 23.714], [7.066, 8.446, 21.899], [5.945, 3.199, 22.187], [7.384, 10.196, 23.714], [9.978, 1.668, 19.596], [3.838, 3.38, 16.064], [5.946, 10.196, 22.188], [0.687, 3.096, 20.11], [0.667, 10.08, 16.298], [0.696, 3.198, 22.184], [5.676, 9.279, 13.648], [8.533, 4.948, 23.287], [1.81, 1.447, 21.897], [2.397, 3.056, 17.748], [0.698, 6.698, 22.188], [5.757, 3.213, 20.171], [1.941, 8.61, 15.817], [4.54, 8.453, 21.706], [4.572, 3.197, 23.656], [3.704, 9.755, 15.033], [2.13, 4.766, 14.798], [7.03, 2.907, 15.824], [8.617, 0.475, 18.592], [8.722, 3.313, 15.982], [7.36, 8.314, 16.772], [3.758, 1.426, 17.601], [8.201, 8.203, 13.983], [7.35, 6.362, 17.699], [9.82, 8.599, 19.877], [6.937, 3.135, 18.877], [6.082, 4.521, 18.128], [3.033, 6.578, 19.869], [1.557, 1.968, 15.66], [3.374, 3.18, 19.45], [7.187, 8.72, 12.376], [9.885, 7.529, 13.767], [0.518, 5.182, 15.594], [2.407, 8.222, 17.905], [5.421, 3.503, 11.948], [9.799, 6.042, 14.571], [8.541, 10.144, 12.126], [4.35, 10.673, 13.582], [8.59, 3.153, 19.183]]}, "run_times": ["melt and quench of 2 cells with the learned potential PET-MAD, 64 runs (168 atoms): 3,401 to 5,595 s each on 4 vCPUs (AMD EPYC, Intel Xeon).", "r²SCAN relaxation, 128 runs (168 atoms): 415 to 2,333 s each on 16 vCPUs (AMD EPYC, Intel Xeon).", "HSE06 single point, 4 runs (168 atoms): 967 to 1,011 s each on 16 vCPUs (AMD EPYC)."]}